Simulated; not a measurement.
{"formula": "Ba2SnF8", "space_group": "C2/m", "property": "refractive index and optical absorption", "method": {"name": "r²SCAN by independent particles, moved to HSE06's gap, without excitons, local fields, phonons or spin–orbit coupling", "program": "dft", "known_error": "In our tests on 54 crystals with direct gaps over 1.2 eV, it missed the refractive index measured below the gap by 3% on average, while Abbe numbers were about a quarter too high, and absorption near the edge was often only half the measured."}, "notes": ["The onsets rest on HSE06's gap, which is too narrow in such halides, and leave out excitons, which lower a real edge and so take back part of that error. In our tests on five, that gap lay from 1.5 eV under the measured edge of absorption to 0.3 above it.", "The remaining notes are on the crystal's structure and ground state.", "The gap of a halide in r²SCAN is typically 25 to 35% too narrow, by our tests."], "values": {"refractive_index_at_long_wavelengths": 1.46, "electronic_permittivity": 2.12, "refractive_index_at_589_nm": 1.46, "refractive_index_at_589_nm_by_polarisation": {"along b": 1.45, "at 3° from c": 1.47, "nearly perpendicular to the bc plane": 1.48}, "birefringence_at_long_wavelengths": 0.027, "birefringence_at_589_nm": 0.028, "abbe_number": 87, "onset_of_direct_absorption_at_1_per_μm_eV": 7.19, "onset_above_band_gap_eV": 0.47, "onset_of_direct_absorption_at_10_per_μm_eV": 8.64, "direct_absorption_at_589_nm_per_μm": 0, "efficiency_of_an_ideal_solar_cell_0.5_μm_thick_by_direct_absorption_percent": 0.0}, "structure": {"cell": {"a": 10.735, "b": 8.048, "c": 4.952, "beta": 109.13}, "sites": [["Ba", "4i", 0.3363, 0, 0.6409], ["Sn", "2a", 0, 0, 0], ["F", "4i", 0.1121, 0, 0.7611], ["F", "4i", 0.4111, 0, 0.1928], ["F", "8j", 0.1197, 0.1707, 0.2442]], "relaxed_in": "r²SCAN", "starting_structure": "a calculated one from the Alexandria database"}, "ground_state": {"method": "r²SCAN", "program": "dft", "energy_above_hull_meV_per_atom": 35, "magnetic_order": "none"}, "notes_on_the_results": {"notes": ["Every transition is moved up by 1.33 eV, which makes the least direct gap 6.73 eV, as in HSE06. That is also its band gap, to within 0.02 eV.", "The transition across r²SCAN's least direct gap, at Γ, is weak: its Kane energy 2|p|²/m is 0.12 eV, as a mean over polarisations. The first transition at that point whose mean Kane energy is 1 eV or more lies 1.86 eV higher.", "Direct absorption that is under 1 per μm, but can still matter in a thick piece, begins at the least direct gap of 6.73 eV.", "Some polarisation reaches 1 per μm at 7.06 eV, and at 7.37 eV all of them do, a spread of 0.31 eV. The first polarisation lies nearly perpendicular to the bc plane and the last nearly perpendicular to the ab plane, 77° apart.", "Up to 14 eV, the mean ε₂, smoothed, has peaks of 0.84 at 9.7 eV, 2.5 at 11.3 eV and 2.3 at 12.6 eV."]}, "run_times": {"this_property": ["HSE06 single point with band energies (11 atoms, 36 k-points, bands at 4 k-points): 25 s on 16 vCPUs (AMD EPYC).", "r²SCAN single point with independent-particle optics, 2 runs (11 atoms, 96 k-points): 16 s (1 k-point for the optics, 35 empty bands) and 7.5 min (51 empty bands) on 4 vCPUs (AMD EPYC).", "Together these used 38 vCPU-minutes."]}}